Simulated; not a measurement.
{"formula": "YInSe3", "space_group": "P2_1/m", "property": "refractive index and optical absorption", "method": {"name": "r²SCAN+rVV10 by independent particles, moved to HSE06's gap, without excitons, local fields, phonons or spin–orbit coupling", "program": "dft", "known_error": "In our tests on 54 crystals with direct gaps over 1.2 eV, it missed the refractive index measured below the gap by 3% on average, while Abbe numbers were about a quarter too high, and absorption near the edge was often only half the measured."}, "notes": ["The onsets share the error of HSE06's gap. In our tests on 150 semiconductors to which it gave 1 to 4 eV, HSE06 missed the measured gap by 0.3 eV on average, and was up to about 1 eV too narrow in ionic ones.", "Coordinates of k are in the reciprocal axes of the conventional cell.", "The remaining notes are on the crystal's structure and ground state.", "The gap in r²SCAN+rVV10 is typically 20 to 30% too narrow, by our tests."], "caution": "Some of these results are doubtful; see the notes after them.", "values": {"refractive_index_at_long_wavelengths": 2.5, "electronic_permittivity": 6.24, "refractive_index_at_589_nm": 2.74, "refractive_index_at_589_nm_by_polarisation": {"along b": 2.62, "perpendicular to the ab plane": 2.69, "along a": 2.91}, "birefringence_at_long_wavelengths": 0.143, "birefringence_at_589_nm": 0.289, "abbe_number": null, "onset_of_direct_absorption_at_1_per_μm_eV": 2.28, "onset_above_band_gap_eV": 0.29, "onset_of_direct_absorption_at_10_per_μm_eV": 3.2, "direct_absorption_at_589_nm_per_μm": 0.026, "efficiency_of_an_ideal_solar_cell_0.5_μm_thick_by_direct_absorption_percent": 14.2}, "structure": {"cell": {"a": 7.171, "b": 4.113, "c": 10.22, "beta": 98.51}, "sites": [["Y", "2e", 0.2153, 0.25, 0.4292], ["In", "2e", 0.3842, 0.25, 0.8606], ["Se", "2e", 0.0405, 0.25, 0.6604], ["Se", "2e", 0.5296, 0.25, 0.6437], ["Se", "2e", 0.7373, 0.25, 0.0209]], "relaxed_in": "r²SCAN+rVV10", "starting_structure": "a calculated one from the Alexandria database"}, "ground_state": {"method": "r²SCAN+rVV10", "program": "dft", "energy_above_hull_meV_per_atom": 79, "magnetic_order": "none"}, "notes_on_the_results": {"notes": ["Every transition is moved up by 0.49 eV, which makes the least direct gap 2.01 eV, as in HSE06. The band gap in HSE06 is 1.98 eV, and without phonons nothing is absorbed between the two.", "The transition across r²SCAN+rVV10's least direct gap, at a point near k = (0, 0, 0.1), is forbidden or nearly so: its Kane energy 2|p|²/m is under 0.01 eV. The first transition at that point whose mean Kane energy is 1 eV or more lies 1.06 eV higher.", "Some polarisation reaches 1 per μm at 2.24 eV, and at 2.77 eV all of them do, a spread of 0.53 eV. The first polarisation lies nearly perpendicular to the bc plane and the last along c, 86° apart.", "Up to 9 eV, the mean ε₂, smoothed by 0.1 eV, has a peak of 10 at 6.4 eV.", "Light of 589 nm lies above the direct gap, so the index there is the real part of a complex one, which we haven't tested and which can change fast with the wavelength. The mean index rises by 0.2223 from 656 to 486 nm, for an Abbe number of 7.8, which doesn't count, since the crystal absorbs at or near those wavelengths.", "Sunlight (AM1.5G) offers 15.0 mA/cm² above the band gap of 1.98 eV, of which a film 500 nm thick on a mirror, with no reflection at its front, absorbs 9.3. With only the radiative loss of a perfect absorber with that gap, a film's efficiency would be 14.2%.", "The remaining notes are on the crystal's structure and ground state.", "Another structure of this formula, one from OQMD in space group R3m, lies 53 meV per atom below the crystal."]}, "run_times": {"this_property": ["HSE06 single point with band energies (10 atoms, 70 k-points, bands at 5 k-points): 40 s on 16 vCPUs (Intel Xeon).", "r²SCAN+rVV10 single point with independent-particle optics (10 atoms, 60 k-points, 30-point k-mesh for the optics, 135 bands, k·p interpolation between the k-points): 1.7 min on 4 vCPUs (Intel Xeon).", "r²SCAN+rVV10 single point with independent-particle optics (10 atoms, 60 k-points, 1 k-point for the optics, 30 empty bands): 66 s on 4 vCPUs (Intel Xeon).", "Together these used 22 vCPU-minutes."]}}